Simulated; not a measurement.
{"formula": "AgGaAl", "space_group": "C2/m", "property": "optical response and colour of a metal", "method": {"name": "r²SCAN", "program": "dft", "known_error": "In our tests on 21 metals, its reflectance near 633 nm missed the measured one by 4 percentage points in the median, but by 19 to 28 in copper, TiN and AuAl₂, and in an earlier test by 38 in VN."}, "notes": ["The spectrum is that of independent particles, without local fields or spin–orbit coupling. The free electrons' damping isn't calculated, but taken as 0.1 eV. The transitions between bands are smeared by 0.1 eV, and their lifetimes, which would smooth peaks and dips, are left out.", "A reflectance is a flat surface's at normal incidence, and the colour is that of its mirror reflection in daylight. They and ε are means over polarisations. The film is free-standing and has that mean ε, and the sunlight is AM1.5G. The sphere is far smaller than the wavelength, and a value for a range is a mean over photon energy. The dip is the lowest clear local minimum from 390 to 750 nm, and its place is only rough.", "r²SCAN puts the filled d bands of Ag too high, so any transitions from them begin too low, in a true metal by some tenths of an eV.", "The lowest plasmon is taken as the first energy at which ε₁ rises through zero with an ε₂ under 2, or under 5 if that zero is sharp. The strongest peak of energy loss can lie far higher. Over 8 eV ε₁ often grazes zero, so the plasmon can be many eV wide, and another zero could have counted. Its energy hasn't been tested against measurement."], "values": {"unscreened_plasma_energy_of_free_electrons_eV": 6.94, "least_unscreened_plasma_energy_over_polarisations_eV": 5.95, "polarisation_of_plasmon_and_onset": "in the direction in which the crystal conducts best", "lowest_plasmon_eV": 13.15, "interband_onset_eV": null, "reflectance_percent": {"450 nm": 77, "550 nm": 73, "633 nm": 73, "650 nm": 73}, "permittivity_at_633_nm": {"ε1": -18, "ε2": 33}, "dip_in_reflectance": {"wavelength_nm": 610, "reflectance_percent": 72}, "interband_ε2": {"0.5 eV": 76, "0.75 eV": 58, "1 eV": 50, "1.25 eV": 50, "1.5 eV": 43, "2 eV": 32, "3 eV": 14, "5 eV": 2.8}, "plasmonic_quality_−ε1/ε2_at_633_nm": 0.57, "colour_CIELAB": {"L*": 89, "a*": 0, "b*": -3, "C*": 3}, "sunlight_absorbed_by_an_opaque_piece_percent": 24, "daylight_through_a_10_nm_film_percent": 11, "width_of_hyperbolic_range_eV": 0.0, "absorption_of_a_small_sphere_in_water_um2_per_um3": {"400 to 700 nm": 7.2, "700 to 1350 nm": 2.6}, "mean_interband_ε2_from_800_to_2500_nm": 53}, "structure": {"cell": {"a": 10.589, "b": 2.956, "c": 7.254, "beta": 113.8}, "sites": [["Ag", "4i", 0.1276, 0, 0.3673], ["Ga", "4i", 0.1267, 0, 0.9949], ["Al", "4i", 0.3801, 0, 0.3185]], "relaxed_in": "r²SCAN", "starting_structure": "a calculated one from the Alexandria database"}, "ground_state": {"method": "r²SCAN", "program": "dft", "energy_above_hull_meV_per_atom": 64, "magnetic_order": "none"}, "notes_on_the_results": {"notes": ["The free electrons' plasma energy is 6.94 eV (7.6 perpendicular to the bc plane, 7.1 along b and 5.9 along c). The plasmon is given for light polarised in the direction in which the crystal conducts best. With the transitions between bands, the lowest plasmon lies at 13.15 eV, where that polarisation's ε₁ rises through zero and ε₂, with the free electrons' part, is 0.71.", "For light polarised in the direction in which the crystal conducts best, the ε₂ of the transitions between bands is already over 1 at 0.3 eV, the lowest energy that is looked at, so no onset is given. A clear window, in which it stays under 1 just above the plasmon, is looked for only where the plasmon lies under 5 eV.", "At 633 nm, by axis, ε is −28 + 30i at 47° from a, −21 + 33i along b and −6.5 + 36i at 23° from c. Depending on the polarisation, the reflectance runs from 66 to 78%, a contrast of 13 points by the unrounded values.", "The absorption of a small sphere of it in water has no strong, clear peak between 0.5 and 5 eV, but rises to 123 μm² per μm³ by 5 eV. The sphere's plasmon needs ε₁ near −3.5 and a small ε₂."]}, "run_times": {"this_property": ["r²SCAN single point with independent-particle optics (6 atoms, 735 k-points, 68 bands, k·p interpolation between the k-points): 2.2 min on 4 vCPUs (Intel Xeon)."]}}